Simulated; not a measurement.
{"formula": "Hf2Si", "space_group": "I4/mcm", "property": "dilute substitutional solute", "of": {"solute": "B", "on_the_site_of": "Si"}, "method": {"name": "r²SCAN supercell, relaxed in a fixed cell and corrected for its strain", "program": "dft", "known_error": "In pure non-magnetic metals, plain r²SCAN missed 22 measured heats of solution by 0.13 eV on average and up to 0.5, 32 changes of volume by 0.6 Å³ and up to 3.8, with transition metals' the worst, and 18 bindings with a vacancy by 0.07 eV and up to 0.2, and all three heats at saturation were 0.3 to 0.7 eV too high; no compound was checked."}, "notes": ["One atom of B took the place of one of Si in a supercell of 48 atoms that repeats every 10.3 Å, and the atoms were relaxed in the fixed cell.", "The values leave out spin–orbit coupling."], "values": {"replaces": "Si", "heat_of_solution_from_its_element_eV": -0.79, "chemical_potential_of_the_replaced_atom_for_that_heat_from_its_element_eV": -2.37, "heat_of_solution_at_saturation_eV": 0.81, "change_of_volume_Å3_per_solute_atom": -7.5}, "structure": {"cell": {"a": 6.556, "c": 5.172}, "sites": [["Hf", "8h", 0.1568, 0.6568, 0], ["Si", "4a", 0, 0, 0.25]], "relaxed_in": "r²SCAN", "starting_structure": "a calculated one from the Materials Project"}, "ground_state": {"method": "r²SCAN", "program": "dft", "energy_above_hull_meV_per_atom": 0, "magnetic_order": "none"}, "notes_on_the_results": {"notes": ["Its heat of solution on Si is −0.79 eV, counted from α-rhombohedral B (space group R-3m), so dissolving it gives off heat. That is for the growth of the host that favours the solute most, with a chemical potential, counted from the element at 0 K, of −2.37 eV for Si, in equilibrium with elemental Hf. At saturation the heat on Si is 0.81 eV, with chemical potentials, counted from the elements at 0 K, of −1.60 eV for B and −2.37 eV for Si, in equilibrium with elemental Hf and solid HfB₂ from the Materials Project. The higher the heat at saturation, the less dissolves there. The other elements' sites weren't calculated, and may be cheaper.", "Relaxing moves the nearest atoms: 2 Si by 0.03 Å inwards; 8 Hf by 0.07 Å inwards. The B stays on the site, and as nearest neighbours has 2 Si at 2.55 Å and 8 Hf at 2.73 Å. By the cell's stress and the host's bulk modulus, each atom of B would shrink the crystal by 7.5 Å³, or 40% of a mean atom's volume. For the fixed cell's strain, 0.02 eV has been taken off its energy there. This state has no moments, and no run started with one on the solute.", "No site between the atoms was calculated, and B usually prefers one in a metal. The cell was relaxed again after the B had been pushed 0.3 Å off its place, so that no symmetry could hold it. That gained no more than 0.02 eV. A lower form may still have been missed. Zero-point motion and the entropy of vibrations are left out."]}, "run_times": {"this_property": ["Choice of a supercell: 3 s on 16 vCPUs (Intel Xeon).", "r²SCAN single point, 3 runs (6 atoms, 1,536 k-points): 17 to 24 s each on 4 vCPUs (AMD EPYC), summing to 64 s.", "r²SCAN single point (48 atoms, 192 k-points): 2.2 min on 16 vCPUs (AMD EPYC).", "r²SCAN relaxation in a fixed cell, 3 runs (48 atoms, 3×3×3 k-mesh): from 43 s (4 steps) to 2.3 min (5 steps) on 16 vCPUs (AMD EPYC), summing to 3.9 min.", "Together these used 1.7 vCPU-hours.", "Its runs, timed or not, include those on the perfect crystal, but not any shared ones behind its elements' energies and its competing phases."]}}